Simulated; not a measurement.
{"step": "Ge–H → bare Ge + H in a nearby bond, in a cell of charge +1", "site": "a dangling bond on Ge, backed by two Si and one Ge", "place": "0.9 Å into the Si₀.₇₅Ge₀.₂₅ from interface 1, relaxed Si₀.₇₅Ge₀.₂₅(001) under SiO₂", "stack": "SiO₂ on relaxed Si₀.₇₅Ge₀.₂₅(001)", "series": ["H that leaves one passivated site, to end in a nearby bond (at H106, a dangling bond on Ge, backed by two Si and one Ge) in a stack of SiO₂ on relaxed Si₀.₇₅Ge₀.₂₅(001), by the charge", "the step X–H → bare X + H in a nearby bond, in a cell of charge +1 (X is the site's own atom), at the dangling bonds in a stack of SiO₂ on relaxed Si₀.₇₅Ge₀.₂₅(001)", "X–H → bare X + H in a nearby bond, in a cell of charge +1 (X is the site's own atom), at the dangling bond that H106 leaves in a stack of SiO₂ on relaxed Si₀.₇₅Ge₀.₂₅(001), and in stacks of the same bonding, by the channel's share of Ge"], "model": "The clean cell has 212 atoms and is 11.0 × 11.0 Å in the plane. It repeats 18 Å of Si₀.₇₅Ge₀.₂₅ and 12 Å of amorphous SiO₂, with no vacuum. In the plane the Si₀.₇₅Ge₀.₂₅ has r²SCAN's lattice constant (a = 5.495 Å). The alloy is ordered, but its atoms that bond to the film's anions are all Si, and those that bear H are Ge. Its band edges are those of a 16-atom cell of another order, which in r²SCAN lay within 0.06 eV (about 10% of the gap) of the mean of six random 64-atom ones. The film is one small, fully bonded network of about 2.3 g/cm³, which stands in for the glass. The channel's atoms with one, two and three bonds to O number 5, 2 and 1 at interface 1, and 4, 3 and 2 at interface 2. The cell has the bonds of a model of SiO₂ on relaxed Si₀.₅Ge₀.₅(001). That is one of 48 networks that were annealed by switching bonds under a model of springs, with four H atoms on chosen sorts of site. The learned potential PET-MAD relaxed the lowest, and r²SCAN chose among eight for a low energy, a clean gap, a small field in the channel and a usual density. The cell was aged until 47 anneals and pushes with PET-MAD proposed nothing that r²SCAN put 0.01 eV lower. r²SCAN then relaxed its atoms and its period. A real interface has many local structures, and this is only one. The alloy's order has two planes of pure Si and two of half Ge in turn, which a trend with depth will follow.", "method": "Plane-wave PAW DFT in our DFT code, with waves that fade out about a cutoff of 510 eV and end at 561, the one k-point (¼, ¼, ¼) and 0.01 eV of Gaussian smearing. A model of springs sketched routes for this step, with its possible partners and the sides from which they meet. A learned potential followed those, and proposed 3 routes. The meta-GGA r²SCAN took a single point at each one's top, and relaxed the ends of each, with all atoms free in a fixed lattice. It ran a climbing-image nudged elastic band of five inner images on 3 of them, and the one with about the lowest top is given, with a preference for the named bonds and for low ends. The screened hybrid HSE06 then relaxed that route's ends and band again. The values in the double range-separated hybrid HISS are single points on HSE06's structures. A charge's periodic images are removed by this study's own solution of Komsa and Pasquarello's model for layered dielectrics. A band edge is the bulk's in the same functional, lined up by the potential in its layer. Every functional's start, top and end were solved with a search for lower electronic states. This is one step at one site of one model, and another mechanism can be lower. The energies have no vibrations, tunnelling or temperature.", "known_errors": "Against 10 measured activation energies of H₂'s reaction with dangling bonds and of the H's loss, with zero-point terms, HSE06 was 0.35 eV off on average (16% of their size). That missed our marks, but beat predicting no change between like cases. The others' mean misses were: HISS 0.36 eV (17%), r²SCAN 0.39 eV (18%). At the Si and Ge of a channel, its barriers counted from H₂ in the gas were on average 0.33 eV too low (21%), and its energies to free an H atom 0.48 eV too high (18%). Some of the measured barriers count from H₂ dissolved in the oxide, which could move that first error by 0.1 eV (6%) either way. Those are all in Si, SiGe, SiC or SiO₂, and no other material's, passivant's or step's energy was checked. In 162 cases drawn at random, a wider search from another seed found a top over 0.1 eV lower in r²SCAN for 11, by up to 1.05 eV (65% of its barrier). In 124 cases, VASP's r²SCAN barrier on the same structures differed by 0.01 eV on average (0.9%).", "notes": ["In r²SCAN another route's end, with the products placed otherwise, lies 0.26 eV under this one's, so the barrier from there is that much higher.", "In HSE06, HISS and r²SCAN the start has a hole in the stack's own bands, or on atoms further from the site. Its energy then may depend on this thin cell, so no barrier or reaction energy uses it."], "conventions": "The reaction energy is the end's less the start's. Each is this route's own local minimum, with the reactants or the products side by side, and their lowest form can lie well under it. Atoms keep their numbers in the clean stack, but for added ones and the site's own H, which follow those, and z runs across the layers. Each near atom is given in one periodic image, so a bond may cross the cell's edge. An IAO charge is an atom's charge in our DFT code's intrinsic atomic orbitals. This thin cell's gap is wider than the bulk's, so it can hold a carrier on atoms that it would leave in a thick layer.", "bonds_in_HSE06": {"broken": ["Si94–Si101", "Ge102–H213"], "formed": ["Si94–H213", "Si101–H213"]}, "reverse_barrier_eV": {"HSE06": 0.32, "HISS": 0.43, "r²SCAN": 0.3}, "eV over the neutral passivated site alone and a hole at the valence edge of Si₀.₇₅Ge₀.₂₅": {"top": {"HSE06": 2.42, "HISS": 2.48, "r²SCAN": 2.52}, "end": {"HSE06": 2.11, "HISS": 2.05, "r²SCAN": 2.22}}, "paths": {"HSE06": {"distance_along_it_angstrom": [0.0, 1.28, 2.63, 3.27, 4.5, 5.48, 6.29], "uncorrected_energy_eV": [0.0, 1.27, 1.51, 1.36, 2.01, 1.72, 1.69], "lengths_angstrom": {"Si94–Si101": [2.31, 2.33, 2.3, 2.31, 2.46, 2.91, 2.98], "Si94–H213": [3.17, 2.09, 1.57, 1.54, 1.57, 1.59, 1.6], "Si101–H213": [3.99, 2.97, 2.81, 2.83, 1.88, 1.58, 1.56], "Ge102–H213": [1.53, 1.53, 1.75, 1.83, 2.11, 2.91, 3.36]}}, "r²SCAN": {"distance_along_it_angstrom": [0.0, 1.3, 2.42, 3.32, 4.59, 5.48, 6.38], "uncorrected_energy_eV": [0.0, 1.49, 1.44, 1.3, 2.1, 1.85, 1.79], "lengths_angstrom": {"Si94–Si101": [2.31, 2.33, 2.3, 2.3, 2.45, 2.89, 2.99], "Si94–H213": [3.17, 2.02, 1.54, 1.55, 1.57, 1.59, 1.6], "Si101–H213": [3.99, 2.98, 2.87, 2.9, 1.89, 1.58, 1.56], "Ge102–H213": [1.53, 1.53, 1.78, 1.83, 2.11, 2.84, 3.35]}}}, "hydrogen's_vibrations_in_r²SCAN": {"moving_atoms_with_all_others_held": ["H213"], "harmonic_modes_per_cm": {"start": [583, 645, 2066], "top": ["303i", 664, 1690], "end": [351, 934, 2087]}, "zero_point_energy_to_add_eV": {"barrier": {"H": -0.058, "D": -0.041}, "reverse_barrier": {"H": -0.063, "D": -0.045}, "reaction_energy": {"H": 0.005, "D": 0.003}}}, "rates": {"about": "Estimates as (kT/h) exp(−barrier/kT), with any zero-point term above, and with no entropy or tunnelling. They are for atoms that already lie as at that end, so the supply of a reactant isn't in them. A barrier under 0.15 eV has none, nor has a path with no top between its ends, or an end that is held or that lies over a dip. The isotope ratio is from the harmonic partition functions of the modes above. An error of 0.1 eV is a factor of 18 at 125 °C, and of 6 at 400 °C.", "reverse at 125 °C": {"log10_per_second": {"HSE06": 9.7, "HISS": 8.3, "r²SCAN": 9.9}, "spread_in_decades": 1.6, "rate_over_that_with_D_for_every_moving_H": 2.0}, "reverse at 400 °C": {"log10_per_second": {"HSE06": 11.2, "HISS": 10.4, "r²SCAN": 11.4}, "spread_in_decades": 1.0, "rate_over_that_with_D_for_every_moving_H": 1.6}}, "electrons_in_HSE06": {"gap of Si₀.₇₅Ge₀.₂₅, eV": 1.01, "start": {"iao_charges": {"H213": -0.04, "Ge102": -0.03, "Si94": -0.03, "Si101": 0.54}, "hirshfeld_spins": {"Si21": 0.02, "Si30": 0.02, "Si1": 0.02, "Si7": 0.02}}, "top": {"iao_charges": {"H213": 0.03, "Ge102": -0.04, "Si94": 0.08, "Si101": 0.58}, "hirshfeld_spins": {"Ge102": 0.57}, "localised orbitals over the valence edge of Si₀.₇₅Ge₀.₂₅": [{"eV": 0.24, "spin": "down", "filling": 0.0, "largest_shares": {"Ge102": 0.41, "Ge91": 0.08}}]}, "end": {"iao_charges": {"H213": -0.12, "Ge102": -0.09, "Si94": 0.21, "Si101": 0.74}, "hirshfeld_spins": {"Ge102": 0.58}, "localised orbitals over the valence edge of Si₀.₇₅Ge₀.₂₅": [{"eV": 0.39, "spin": "down", "filling": 0.0, "largest_shares": {"Ge102": 0.44, "Si94": 0.08}}]}}, "ends_in_HSE06": {"start": [{"atom": "H213", "bonds_angstrom": {"Ge102": 1.534}}, {"atom": "Ge102", "bonds_angstrom": {"H213": 1.534, "Si105": 2.396, "Si94": 2.404, "Ge91": 2.468}, "bond_angles_degrees": [105.1, 105.2, 105.3, 106.6, 116.5, 117.0]}, {"atom": "Si94", "bonds_angstrom": {"Si101": 2.311, "Si85": 2.352, "Si86": 2.364, "Ge102": 2.404}, "bond_angles_degrees": [102.3, 104.6, 106.3, 112.4, 113.9, 116.2]}, {"atom": "Si101", "bonds_angstrom": {"O212": 1.653, "Si94": 2.311, "Si128": 2.323, "Ge93": 2.414}, "bond_angles_degrees": [98.1, 100.3, 109.0, 113.5, 114.1, 122.4]}], "end": [{"atom": "H213", "bonds_angstrom": {"Si101": 1.562, "Si94": 1.603}, "bond_angles_degrees": [141.0]}, {"atom": "Ge102", "bonds_angstrom": {"Si94": 2.381, "Si105": 2.418, "Ge91": 2.477}, "bond_angles_degrees": [95.2, 108.3, 120.2]}, {"atom": "Si94", "bonds_angstrom": {"H213": 1.603, "Si86": 2.361, "Si85": 2.362, "Ge102": 2.381}, "bond_angles_degrees": [87.3, 98.5, 112.3, 113.4, 117.4, 122.0]}, {"atom": "Si101", "bonds_angstrom": {"H213": 1.562, "O212": 1.632, "Si128": 2.316, "Ge93": 2.387}, "bond_angles_degrees": [88.6, 100.3, 104.3, 105.7, 118.4, 130.1]}]}, "near_atoms_in_HSE06_angstrom": {"start": {"H213": [2.73, -0.07, 0.56], "Si94": [0.25, -0.11, -1.42], "Si101": [-0.93, -1.54, -0.04], "Ge102": [1.72, 1.0, 0.13], "O212": [0.31, -2.16, 0.87], "Si128": [-2.58, -0.5, 1.21], "Si105": [0.69, 2.28, 1.88], "O143": [-0.49, 2.98, 1.03], "O179": [-1.98, 0.01, 2.62], "Si85": [-1.16, 1.28, -2.69], "Si86": [1.62, -1.53, -2.72], "O150": [0.01, 1.59, 3.18], "Si141": [0.79, -3.18, 2.02], "Ge93": [-2.35, -2.94, -1.4], "Ge91": [3.01, 2.6, -1.24], "O183": [-3.71, -1.63, 1.6], "Ge89": [3.03, -2.97, -1.43], "O209": [1.71, 3.44, 2.4], "O151": [-0.56, -3.82, 2.62], "Si77": [-2.49, -0.12, -4.09], "O158": [3.82, 1.98, 2.25], "Si80": [0.24, 2.52, -4.1], "Si82": [-3.78, -1.53, -2.75], "Si73": [2.99, -0.15, -4.04], "Si97": [4.97, -2.3, -0.22], "O195": [4.79, -2.44, 1.44], "O155": [5.19, -0.16, 2.32], "Si133": [5.31, 1.41, 2.36]}, "top, those over 0.1 Å from the start": {"H213": [0.0, 0.0, 0.0], "Si94": [0.27, -0.1, -1.54], "Ge102": [1.82, 1.06, 0.17]}, "end, those over 0.1 Å from the start": {"H213": [-0.74, -0.84, -1.05], "Si94": [0.47, 0.08, -1.56], "Si101": [-1.12, -1.81, 0.12], "Ge93": [-2.42, -3.07, -1.42], "O183": [-3.76, -1.59, 1.69]}}, "other_routes_in_r²SCAN": ["Its top lies 0.14 eV over the given one's.", "Its top lies 0.18 eV over the given one's."], "run_times": ["r²SCAN relaxation in our DFT code (212 atoms): 55 s on 16 vCPUs (AMD EPYC).", "r²SCAN single point with a search for lower states in our DFT code, 4 runs (212 atoms): 92 to 549 s each on 16 vCPUs (AMD EPYC, Intel Xeon).", "sketches of the reaction's routes from a model of springs: 5 s on 2 vCPUs (Intel Xeon).", "searches for saddles and their ends with a learned potential, and not DFT (212 atoms): 8 s on one shared H100.", "r²SCAN single point in our DFT code, 3 runs (212 atoms): 74 to 104 s each on 16 vCPUs (AMD EPYC, Intel Xeon).", "r²SCAN relaxation of a reaction's end in our DFT code, 6 runs (212 atoms): 90 to 835 s each on 16 vCPUs (AMD EPYC, AMD EPYC 9755, Intel Xeon).", "r²SCAN elastic band in our DFT code, 3 runs (212 atoms): 1,215 to 4,258 s each on 16 vCPUs (AMD EPYC, Intel Xeon).", "HSE06 relaxation in our DFT code (212 atoms): 258 s on 16 vCPUs (AMD EPYC).", "HSE06 single point with a search for lower states in our DFT code (212 atoms): 30 s on one H200.", "HSE06 relaxation of a reaction's end in our DFT code, 2 runs (212 atoms): 440 to 464 s each on 16 vCPUs (AMD EPYC).", "HSE06 elastic band in our DFT code (212 atoms): 6,549 s on 32 vCPUs (AMD EPYC).", "HSE06 single point with a search for lower states in our DFT code, 3 runs (212 atoms): 38 to 40 s each on one H100.", "HISS single point with a search for lower states in our DFT code, 3 runs (212 atoms): 55 to 66 s each on one H100.", "HISS single point with a search for lower states in our DFT code (212 atoms): 56 s on one H200.", "r²SCAN displacements of hydrogen in our DFT code, 3 runs (212 atoms): 411 to 681 s each on 16 vCPUs (Intel Xeon)."]}